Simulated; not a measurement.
{"formula": "K3AlF6", "space_group": "I4/m", "property": "relaxed structure and ground state", "method": {"name": "vdW-DF-cx", "program": "VASP 6.6.1", "in_general": "The crystal is relaxed with density functional theory in VASP, a plane-wave PAW code, using vdW-DF-cx, a nonlocal van der Waals functional, with spin. DFT starts from a learned potential's guess (PET-MAD or PET-OMat) where that lies near the starting structure, and from the starting structure too where the guess goes far. A few collinear magnetic orders are tried wherever a moment survives, and the relaxation keeps the starting symmetry unless such an order lowers it. All this is at 0 K, for perfectly ordered crystals, without zero-point energy, spin–orbit coupling or a Hubbard U. VASP gives the energies, forces and stresses, and our own optimiser moves the atoms and the cell, with the stress corrected for the finite cutoff.", "caveats": ["This is β-K₃AlF₆, which is stable only when hot. The form at room temperature is a far larger superstructure, with other rotations of the AlF₆ octahedra."]}, "structure": {"cell": {"a": 13.371, "c": 8.633}, "sites": [["K", "2a", 0, 0, 0], ["K", "4d", 0, 0.5, 0.25], ["K", "8h", 0.2373, 0.4121, 0], ["K", "16i", 0.1053, 0.2151, 0.2257], ["Al", "2b", 0, 0, 0.5], ["Al", "8h", 0.093, 0.6963, 0], ["F", "4e", 0, 0, 0.2902], ["F", "8h", 0.0376, 0.3477, 0], ["F", "8h", 0.0461, 0.8234, 0], ["F", "8h", 0.1372, 0.5693, 0], ["F", "8h", 0.2218, 0.7456, 0], ["F", "8h", 0.3762, 0.5619, 0], ["F", "16i", 0.0944, 0.6983, 0.2129]], "relaxed_in": "vdW-DF-cx", "starting_structure": "a calculated one from the Materials Project", "before_relaxation": {"space_group": "I4/m", "cell": {"a": 13.239, "c": 8.56}, "sites": [["K", "2a", 0, 0, 0], ["K", "4d", 0, 0.5, 0.25], ["K", "8h", 0.2368, 0.412, 0], ["K", "16i", 0.1064, 0.2148, 0.226], ["Al", "2b", 0, 0, 0.5], ["Al", "8h", 0.0927, 0.6957, 0], ["F", "4e", 0, 0, 0.2902], ["F", "8h", 0.0385, 0.3467, 0], ["F", "8h", 0.0479, 0.8236, 0], ["F", "8h", 0.1353, 0.5682, 0], ["F", "8h", 0.2222, 0.7432, 0], ["F", "8h", 0.3762, 0.5618, 0], ["F", "16i", 0.0942, 0.6976, 0.2126]]}}, "values": {"volume_Å3_per_atom": 15.43, "density_g_per_cm3": 2.78, "formation_energy_eV_per_atom": -3.263, "band_gap_eV": 6.87, "least_direct_gap_eV": 6.87, "magnetic_order": "none"}, "notes_on_the_results": {"notes": ["Relaxed K₃AlF₆: space group I4/m, 50 atoms in the primitive cell, 15.43 Å³ per atom, 2.78 g/cm³", "Neighbours: K1 has 6 F (4 at 2.44 and 2 at 2.51 Å) [KF₆ octahedron]. K2 has 12 F (4 at 2.95, 4 at 2.98 and 4 at 3.01 Å) [KF₁₂ cuboctahedron]. K3 has 7 F at 2.49 to 2.81 Å [distorted KF₇ pentagonal bipyramid]. K4 has 11 F at 2.73 to 3.25 Å. Al1 and Al2 have 6 F at 1.80 to 1.85 Å [AlF₆ octahedron]. F1 and F4 have 1 Al at 1.80 to 1.81 Å and 5 K (1 at 2.49 to 2.51 and 4 at 2.98 to 3.25 Å). F2 has 1 Al at 1.84 Å and 5 K (2 at 2.79, 1 at 2.81 and 2 at 3.01 Å). F3 and F7 have 1 Al at 1.81 to 1.84 Å and 5 K (1 at 2.44 to 2.53 and 4 at 2.86 to 3.13 Å). F5 has 1 Al at 1.84 Å and 5 K (1 at 2.55, 2 at 2.79 and 2 at 3.14 Å). F6 has 1 Al at 1.85 Å and 4 K at 2.73 Å. The shortest K–Al distance is 3.50 Å and K–K 3.56 Å.", "Formation energy: −3.263 eV per atom, from bcc K (space group Im-3m), fcc Al (space group Fm-3m) and F₂ molecules.", "Magnetism: no moments survive from a start with parallel spins.", "Band gap (vdW-DF-cx): 6.87 eV, direct, at Γ."]}, "run_times": {"this_calculation": ["The learned potential PET-MAD, first guess at the structure, which DFT may not use (50 atoms): 13 s on 4 vCPUs (Intel Xeon).", "VASP, vdW-DF-cx single point, 2 runs (50 atoms): 4.5 min (32 k-points) and 4.8 min (3×3×3 k-mesh, spin-polarised, light settings) on 32 vCPUs (AMD EPYC).", "The learned potential PET-OMat, finite-difference Hessian to precondition DFT's relaxation (50 atoms): 14 s on 4 vCPUs (Intel Xeon).", "VASP, vdW-DF-cx relaxation (50 atoms, 3×3×3 k-mesh, 3 steps): 9.9 min on 32 vCPUs (AMD EPYC).", "VASP, vdW-DF-cx single point with band energies (50 atoms, 3×3×3 k-mesh, bands at 41 k-points): 16 min on 32 vCPUs (AMD EPYC).", "Together these used 19 vCPU-hours."]}}